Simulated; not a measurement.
{"formula": "Ce5AmP6", "space_group": "C2/m", "property": "relaxed structure and formation energy", "method": {"name": "r²SCAN+rVV10", "program": "dft", "known_error": "On compounds of Pa to Cm in our tests, with or without rVV10, it missed over 50 measured formation enthalpies by 0.07 to 0.08 eV per atom and 147 volumes by 2.2% on average."}, "notes": ["DFT took every step of the relaxation. No distortion of lower symmetry was looked for, except any that an order of spins or orbitals brings, so the crystal may be unstable against one.", "The values with spin–orbit coupling rest on a further run, with no atom moved and the spins started along c. All the others leave it out. With Pa to Cm we haven't tested the coupling's effect on the formation energy against measurement, and it can differ much between functionals and between programs.", "The hull is built from a list of measured and predicted phases of these elements, in the same method. Most of those were relaxed by a learned potential and then loosely by DFT, which in a few left the potential's cell as it was.", "In our tests the cohesive energies of Th to Cm missed by up to 1 eV per atom.", "The density takes Am's mass number as 243.", "The states at the Fermi level are averaged over about 0.1 eV.", "A label such as Ce1 counts that element's sites, in the structure's order.", "Our list of phases has no other structure of this formula, so none was compared.", "Nearly all the compounds of Am from which the hull is built are copies of like elements' compounds, so a missing competing phase is likelier than usual.", "r²SCAN leaves the 4f electron of trivalent Ce at the Fermi level, which can make an insulator a metal. A partly filled 4f shell has several states in r²SCAN, and a calculation can end in one that is up to 0.1 eV per atom above the lowest.", "A partly filled 5f shell has several states in r²SCAN, and a calculation can end in one that is up to 0.1 eV per atom above the lowest, with another gap and another ranking of the magnetic orders. In our tests, r²SCAN's volumes for metals with moments on americium ran from 4 to 15% too large. In our tests against measurement, r²SCAN bound trivalent americium too weakly, by about 0.8 eV for each Am atom, and tetravalent by 0.4. So it can make americium divalent where it really isn't.", "The moments on americium are the spins alone, without the orbital moment. In trivalent americium, the usual kind, the orbital moment cancels the spin, so americium may really have no moment.", "Americium has no stable isotope, so this crystal is radioactive.", "DFT can miss strong correlation in the 5f bands of americium, so the real states at the Fermi level may be quite different.", "r²SCAN+rVV10 can give a metal moments that are too large, or that the real one lacks, and can choose the wrong order.", "The moment on Ce is the spin alone, without the orbital moment, which opposes the spin and is usually larger."], "caution": "Some of these results are doubtful; see the notes after them.", "structure": {"cell": {"a": 7.18, "b": 12.437, "c": 7.19, "beta": 109.44}, "sites": [["Ce", "2a", 0, 0, 0], ["Ce", "4g", 0, 0.3334, 0], ["Ce", "4h", 0, 0.1668, 0.5], ["Am", "2d", 0, 0.5, 0.5], ["P", "4i", 0.2493, 0, 0.7505], ["P", "8j", 0.2495, 0.1671, 0.2498]], "relaxed_in": "r²SCAN+rVV10", "before_relaxation": {"source": "a guess, made by putting other elements into another crystal's structure, with its cell estimated from like compounds, by learned potentials and a fit to DFT's volumes", "space_group": "C2/m", "cell": {"a": 7.216, "b": 12.495, "c": 7.215, "beta": 109.48}, "sites": [["Ce", "2a", 0, 0, 0], ["Ce", "4g", 0, 0.3337, 0], ["Ce", "4h", 0, 0.1667, 0.5], ["Am", "2d", 0, 0.5, 0.5], ["P", "4i", 0.2484, 0, 0.7512], ["P", "8j", 0.2487, 0.1676, 0.2492]]}}, "values": {"formation_energy_eV_per_atom": -1.675, "energy_above_hull_meV_per_atom": 0, "cohesive_energy_eV_per_atom": 5.48, "band_gap_eV": 0.0, "states_at_fermi_level_per_eV_per_atom": 1.69, "unenhanced_sommerfeld_coefficient_mJ_per_K2_per_mol_of_atoms": 3.99, "density_g_per_cm3": 6.2, "volume_Å3_per_atom": 25.22, "magnetic_order": "antiferromagnetic", "kind_of_order_is_decided_in_this_method": false, "net_moment_μB_per_formula_unit": 0.0, "formation_energy_with_spin_orbit_eV_per_atom": -1.685, "band_gap_with_spin_orbit_eV": 0.0, "states_at_fermi_level_with_spin_orbit_per_eV_per_atom": 1.78, "dimensions_of_bonding": 3, "is_polar": false, "nearest_neighbours_Å": {"Ce–P": 2.93, "Am–P": 2.94}, "neighbours": {"Ce1": "6 P at 2.93 Å [CeP₆ octahedron]", "Ce2": "6 P at 2.93 Å [CeP₆ octahedron]", "Ce3": "6 P at 2.93 Å [CeP₆ octahedron]", "Am": "6 P at 2.94 Å [AmP₆ octahedron]", "P1": "5 Ce at 2.93 Å and 1 Am at 2.94 Å", "P2": "5 Ce at 2.93 Å and 1 Am at 2.94 Å"}, "lowest_mixture_of_other_formulas": [{"formula": "CeP", "space_group": "Fm-3m", "share_of_atoms": 0.667, "formation_energy_eV_per_atom": -1.735, "structure_is_from": "the Materials Project"}, {"formula": "CeAmP2", "space_group": "R-3m", "share_of_atoms": 0.333, "formation_energy_eV_per_atom": -1.558, "structure_is_by_analogy": true}], "energy_above_that_mixture_meV_per_atom": 0}, "notes_on_the_results": {"notes": ["Through their 6 P, Ce1 and Ce2 each share edges with 10 Ce and 2 Am, and corners with 4 Ce (Ce–P–Ce 180°) and 2 Am. Through its 6 P, Ce3 shares edges with 9 Ce and 3 Am, and corners with 6 Ce (Ce–P–Ce 180°). Through its 6 P, Am shares edges with 12 Ce, and corners with 6 Ce.", "The formation energy is relative to fcc Ce, double hcp Am (antiferromagnetic in r²SCAN+rVV10, unlike the real metal) and black P (measured enthalpies usually start from red P or else from white P, which lies higher).", "The relaxed crystal is itself among the listed phases, one built by analogy with a form of Ce₅SmP₆.", "The magnetic order is undecided, since the lowest states are too close to rank with confidence."]}, "run_times": {"relaxation_and_ground_state": ["r²SCAN+rVV10 single point (12 atoms, 32 k-points, spin-polarised): 17 min on 4 vCPUs (Intel Xeon).", "r²SCAN+rVV10 single point, 54 runs (spin-polarised): from 57 s (12 atoms, 180 k-points, light settings) to 37 min (24 atoms, 90 k-points, light settings) on 16 vCPUs, summing to 7.8 h.", "r²SCAN+rVV10 single point (24 atoms, 144 k-points, spin-polarised): 33 min on 32 vCPUs (Intel Xeon).", "r²SCAN+rVV10 relaxation, 2 runs (12 atoms, spin-polarised): 2.6 min (5×5×5 k-mesh, 4 steps) and 7.3 min (288 k-points, 6 steps) on 16 vCPUs (AMD EPYC).", "r²SCAN+rVV10 relaxation, 4 runs (spin-polarised): from 17 min (12 atoms, 288 k-points, 5 steps) to 91 min (24 atoms, 144 k-points, 6 steps) on 32 vCPUs, summing to 3.2 h.", "r²SCAN+rVV10 single point, with its SCF unconverged, 3 runs (spin-polarised): from 5.3 min (12 atoms, 192 k-points, light settings) to 21 min (24 atoms, 144 k-points) on 16 vCPUs (Intel Xeon), summing to 38 min.", "r²SCAN+rVV10 relaxation, with its SCF unconverged, 3 runs (spin-polarised): from 5.7 min (12 atoms, 288 k-points) to 28 min (24 atoms, 144 k-points) on 16 vCPUs (Intel Xeon), summing to 40 min.", "r²SCAN+rVV10 single point with band energies (24 atoms, 144 k-points, bands at 151 k-points, spin-polarised): 15 min on 16 vCPUs (AMD EPYC).", "r²SCAN+rVV10 single point with density of states (24 atoms, 32 k-points, 256-point k-mesh for the density of states, spin-polarised): 6.2 min on 16 vCPUs (Intel Xeon).", "r²SCAN+rVV10+SOC single point with density of states (24 atoms, 32 k-points, 256-point k-mesh for the density of states): 47 min on 16 vCPUs (AMD EPYC).", "Together these used 289 vCPU-hours."]}}